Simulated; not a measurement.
{"formula": "HfRhIrAl", "space_group": "F-43m", "property": "optical response and colour of a metal", "method": {"name": "r²SCAN", "program": "dft", "known_error": "In our tests on 21 metals, its reflectance near 633 nm missed the measured one by 4 percentage points in the median, but by 19 to 28 in copper, TiN and AuAl₂, and in an earlier test by 38 in VN."}, "notes": ["The spectrum is that of independent particles, without local fields or spin–orbit coupling. The free electrons' damping isn't calculated, but taken as 0.1 eV. The transitions between bands are smeared by 0.1 eV, and their lifetimes, which would smooth peaks and dips, are left out.", "A reflectance is a flat surface's at normal incidence, and the colour is that of its mirror reflection in daylight. They and ε are means over polarisations. The film is free-standing and has that mean ε, and the sunlight is AM1.5G. The sphere is far smaller than the wavelength, and a value for a range is a mean over photon energy. The dip is the lowest clear local minimum from 390 to 750 nm, and its place is only rough.", "These are the figures of the magnetic order that is given, and can change much with that order. The plasma energy and colour can be far off if the moments are false.", "The lowest plasmon is taken as the first energy at which ε₁ rises through zero with an ε₂ under 2, or under 5 if that zero is sharp. The strongest peak of energy loss can lie far higher. Over 8 eV ε₁ often grazes zero, so the plasmon can be many eV wide, and another zero could have counted. Its energy hasn't been tested against measurement."], "caution": "The crystal's structure or ground state is in some doubt; see the notes after the results.", "structure": {"cell": {"a": 6.282}, "sites": [["Hf", "4a", 0, 0, 0], ["Rh", "4c", 0.25, 0.25, 0.25], ["Ir", "4d", 0.75, 0.75, 0.75], ["Al", "4b", 0.5, 0.5, 0.5]], "relaxed_in": "r²SCAN", "starting_structure": "a calculated one from the Alexandria database"}, "values": {"unscreened_plasma_energy_of_free_electrons_eV": 4.51, "lowest_plasmon_eV": 19.15, "interband_onset_eV": null, "reflectance_percent": {"450 nm": 32, "550 nm": 46, "633 nm": 49, "650 nm": 48}, "permittivity_at_633_nm": {"ε1": 6.1, "ε2": 19}, "dip_in_reflectance": {"wavelength_nm": 460, "reflectance_percent": 31}, "interband_ε2": {"0.5 eV": 34, "0.75 eV": 26, "1 eV": 19, "1.25 eV": 10, "1.5 eV": 11, "2 eV": 19, "3 eV": 9.0, "5 eV": 16}, "colour_CIELAB": {"L*": 73, "a*": 1, "b*": 16, "C*": 16}, "sunlight_absorbed_by_an_opaque_piece_percent": 51, "daylight_through_a_10_nm_film_percent": 31, "absorption_of_a_small_sphere_in_water_um2_per_um3": {"400 to 700 nm": 13, "700 to 1350 nm": 7.6}, "mean_interband_ε2_from_800_to_2500_nm": 19}, "ground_state": {"method": "r²SCAN", "program": "dft", "energy_above_hull_meV_per_atom": 49, "magnetic_order": "ferromagnetic", "kind_of_order_is_decided_in_this_method": false}, "notes_on_the_results": {"notes": ["The mean ε₁ first rises through zero at 1.30 eV, but with an ε₂ of 10 that is too damped to count as a plasmon. The lowest zero that is sharp, or has little loss, is the plasmon at 19.15 eV.", "Up to 8 eV, the mean ε₂ of the transitions between bands has local peaks of 19 at 2.0 eV and 16 at 5.0 eV. It is already over 1 at 0.3 eV, the lowest energy that is looked at, so no onset is given. A clear window, in which it stays under 1 just above the plasmon, is looked for only where the plasmon lies under 5 eV.", "Between 0.5 and 5 eV, a small sphere of it in water absorbs with its most prominent peak at 2.44 eV, where its cross-section for each volume is 20 μm² per μm³ and ε is 2.3 + 9.8i. By 5 eV that cross-section has risen further, to 30. The sphere's plasmon needs ε₁ near −3.5 and a small ε₂.", "The remaining notes are on the crystal's structure and ground state.", "The magnetic order is undecided, since the lowest states are too close to rank with confidence. DFT often gives a metal weak moments that the real one lacks, so this one's may not be real."]}, "run_times": {"this_property": ["r²SCAN single point with independent-particle optics (4 atoms, 3,456 k-points, 68 bands, k·p interpolation between the k-points, spin-polarised): 2.1 min on 4 vCPUs (Intel Xeon)."]}}